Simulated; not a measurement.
{"formula": "Cr2GeC", "space_group": "P6_3/mmc", "property": "phonon-limited electrical resistivity", "method": {"name": "An attempt at harmonic phonons and their coupling to the electrons by linear response in r²SCAN, without spin–orbit coupling, and then at the Boltzmann equation, whose result our own script scales to the converged plasma energy", "program": "dft", "known_error": "In our tests it gave 0.35 to 1.6 times the measured resistivities of 37 compounds, and typically 0.85 times."}, "notes": ["Spin fluctuations are left out, and if they are strong here they would add to the resistivity.", "The remaining notes are on the crystal's structure and ground state.", "r²SCAN can give a metal moments that are too large, or that the real one lacks, and can choose the wrong order."], "caution": "Some of these results are doubtful; see the notes after them.", "values": {"resistivity_300K_microohm_cm": null}, "structure": {"cell": {"a": 3.024, "c": 12.039}, "sites": [["Cr", "4f", "1/3", "2/3", 0.585], ["Ge", "2c", "1/3", "2/3", 0.25], ["C", "2a", 0, 0, 0]], "relaxed_in": "r²SCAN", "starting_structure": "a calculated one from the Materials Project"}, "ground_state": {"method": "r²SCAN", "program": "dft", "energy_above_hull_meV_per_atom": 0, "magnetic_order": "antiferromagnetic"}, "notes_on_the_results": {"notes": ["No value is given. The ground state has moments, which a run in PBEsol didn't keep, and this calculation is of the crystal without them.", "The run's numbers follow all the same. They may be far off.", "The DFT code relaxed the crystal again in r²SCAN, where its volume is 7.9% smaller and its cell's proportions change by 3%. Linear response gave its harmonic phonons and their coupling to the electrons, on a mesh that stands for a supercell 12 Å wide. The electrons' smearing of 0.4 eV, with which the phonons were calculated, can hide a weak charge-density wave. For the sums over the Fermi surface, the phonons and their coupling were interpolated onto a much denser mesh.", "By the Boltzmann equation, phonons give a perfect crystal 39.3 μΩ cm at 300 K, as the inverse of its mean conductivity. It is 34.2 in the plane of a and b, and 56.0 along c.", "Carriers, in r²SCAN: a plasma energy of 4.25 eV, 0.82 states per eV per atom at the Fermi level, and a root mean square speed of 0.30 × 10⁶ m/s. The plasma energy is a root mean square over directions. It is 4.48 in the plane of a and b, and 3.76 along c.", "Scattering: λ = 0.64, and λ_tr = 0.68 with each collision counted by how much it turns the current. Half of λ_tr comes from phonons under 23.5 meV. The lifetime, by Drude's formula, is 6.88 fs.", "In μΩ cm, the resistivity is 1207 λ_tr over the square of the plasma energy in eV, times 0.89 for how fully 300 K excites the phonons, and times 0.97 for the rest: the current favours the states that scatter least, and the bands change within kT of the Fermi level. With only the temperature and the phonons' excitation changed, as in Ziman's formula, it rises by 0.399% per K at 300 K, and falls to 4.45 μΩ cm at 77 K, where that formula errs high. Half of the resistivity at 77 K comes from phonons under 18.2 meV.", "The mean free path, weighted by the current, is 2.36 nm. That is so short that a real crystal's resistivity would begin to saturate, below this value. A square wire 8 nm wide along a, the best of three directions at right angles, would have 41.2 μΩ cm, if its walls scatter every electron diffusely. Wires in other directions may differ: in our two tests on cubic metals, they gave up to 7% more in NiAl, and about twice as much in ReO₃.", "By Drude's formula, the resistivity is scaled from the plasma energy on the Fermi surface's mesh to the converged one. The mean free path isn't scaled, and its change with the mesh isn't given. With an eighth of the points on the mesh for the Fermi surface, the resistivity comes out 1% higher, and changes by up to 3% along single directions, and the wire's differs by 1%. The full mesh's density of states is within 3% of the converged one. The phonons' own mesh wasn't refined. At q = (0, 0, 0.5) and q = (0.5, 0, 0.5) in the reciprocal axes of the cell that is given, where a distortion would double the primitive cell, the phonons are merely interpolated, so an instability there could be missed."]}, "run_times": {"this_property": ["r²SCAN single point, 2 runs (8 atoms): 4 s (128 k-points) and 6 s (1,445 k-points) on 4 vCPUs (AMD EPYC).", "r²SCAN relaxation (8 atoms, 432 k-points, 6 steps): 8 s on 4 vCPUs (AMD EPYC).", "r²SCAN DFPT electron–phonon coupling with its ground state, Boltzmann resistivity and Eliashberg equations (8 atoms, 432 k-points, 16-point q-mesh, 8,192-point fine k- and q-mesh): 13 min on 60 vCPUs (AMD EPYC).", "Together these used 14 vCPU-hours."]}}